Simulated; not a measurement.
{"formula": "TaPd7Pt4", "space_group": "P-1", "property": "orbital make-up of the electronic states", "method": {"name": "r²SCAN, with Löwdin's projections of the states", "program": "our DFT code", "known_error": "In our tests on 61 crystals, our DFT code and VASP agreed within 0.05 eV on a centre and 1 point on a share nine times in ten, but another choice of orbitals often changes a share by 10 to 60% of itself, and typically moves a centre by 0.1 eV, or by 0.3 for an early metal's d and 0.7 for a metal's p."}, "notes": ["Our DFT code projects the states on free atoms' orbitals, made orthogonal by Löwdin's method, and our own script averages over energy, so counts and shares are approximate.", "A shell's centre is the mean energy of the middle 80% of its filled states, over all its element's atoms, and its marks are the means around their 10% and 90% points. Its count includes its share of the bonds, so a formally empty shell has one too.", "Energies are from the Fermi level, and states are counted down to −12 eV, or −17 for Ta 5d. A shell may have gaps between its marks, so its centre is a mean and needn't be a level. Weight in a distant band can pull a mark far out, and the centre too.", "Densities of states are of both spins, and are converged to about 5%, except beside narrow peaks and in dips. Those at the Fermi level are averaged over about 0.1 eV, so beside a steep edge they take in its tail.", "The rest of the states lies in shells that aren't named, such as most elements' outer s, or in no orbital, as between the atoms. Most metals' empty p shells aren't projected on, so their neighbours' counts and shares take in part of that weight.", "These states are calculated without spin–orbit coupling, which would split Pt 5d and Ta 5d."], "values": {"filled_shells": {"Ta 5d": {"electrons_per_atom": 3.6, "centre_eV": -3.67, "lower_mark_eV": -5.7, "upper_mark_eV": -1.1}, "Pd 4d": {"electrons_per_atom": 9.3, "centre_eV": -2.84, "lower_mark_eV": -5.1, "upper_mark_eV": -0.7}, "Pt 5d": {"electrons_per_atom": 9.0, "centre_eV": -3.22, "lower_mark_eV": -5.5, "upper_mark_eV": -0.6}}, "states_at_the_fermi_level_per_eV_per_atom": 0.95, "mean_states_per_eV_per_atom_in_ranges_from_the_fermi_level": {"−1.5 to 0 eV": 1.35, "−0.3 to 0 eV": 1.34, "0 to 0.3 eV": 0.65, "0 to 1.5 eV": 0.51}, "shares_at_the_fermi_level_percent": {"Pd 4d": 49, "Pt 5d": 40, "Ta 5d": 2, "the rest": 8}, "states_at_the_fermi_level_per_eV_per_atom_of_its_element": {"Ta 5d": 0.27, "Pd 4d": 0.8, "Pt 5d": 1.16}}, "structure": {"cell": {"a": 4.793, "b": 5.569, "c": 7.367, "alpha": 67.7, "beta": 89.96, "gamma": 90.09}, "sites": [["Ta", "1a", 0, 0, 0], ["Pd", "1c", 0, 0.5, 0], ["Pd", "2i", 0.1672, 0.0852, 0.3285], ["Pd", "2i", 0.3353, 0.6666, 0.6656], ["Pd", "2i", 0.4995, 0.7516, 0.9995], ["Pt", "2i", 0.164, 0.5904, 0.3272], ["Pt", "2i", 0.328, 0.1637, 0.6754]], "relaxed_in": "r²SCAN", "starting_structure": "a calculated one from the Alexandria database"}, "ground_state": {"method": "r²SCAN", "program": "our DFT code", "energy_above_hull_meV_per_atom": 37, "magnetic_order": "none"}, "notes_on_the_results": {"notes": ["Within 1.5 eV of the Fermi level the density of states, per eV and atom and averaged over about 0.1 eV, is highest (1.56) at the lower end of that range. Within 1.5 eV of the Fermi level it is lowest (0.38) at +1.45 eV."]}, "run_times": {"this_property": ["Our DFT code, r²SCAN single point with density of states (12 atoms, 280 k-points, 1,820-point k-mesh for the density of states): 3.5 min on 16 vCPUs (Intel Xeon)."]}}